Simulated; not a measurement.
{"formula": "Pd5Au5Al2", "space_group": "C2/m", "property": "electric field gradients and quadrupole couplings", "method": {"name": "r²SCAN", "program": "our DFT code", "known_error": "These runs use's own PAW data, which differ from the ground state's."}, "notes": ["The gradients are for atoms at rest. Vzz is the tensor's principal value of largest size. A coupling is the size of eQVzz/h, for the isotope's tabulated quadrupole moment Q (Stone, IAEA, INDC(NDS)-0833, 2021). A site's number counts its element's sites in the structure's order.", "Spin–orbit coupling is left out, which can move the gradients at and beside Au. In our tests it moved some heavy elements' by next to nothing, and Bi's in Bi₂Se₃ by over half."], "caution": "Some of these results are doubtful; see the notes after them.", "values": {"sites": {"Pd1": {"Vzz_1e21_V_per_m2": -1.36, "asymmetry": 0.48, "isotope": "105Pd", "quadrupole_coupling_size_MHz": 21.8, "highest_NQR_line_MHz": 6.27}, "Pd2": {"Vzz_1e21_V_per_m2": -2.82, "asymmetry": 0.6, "isotope": "105Pd", "quadrupole_coupling_size_MHz": 45.0, "highest_NQR_line_MHz": 12.7}, "Pd3": {"Vzz_1e21_V_per_m2": -5.26, "asymmetry": 0.79, "isotope": "105Pd", "quadrupole_coupling_size_MHz": 84.0, "highest_NQR_line_MHz": 23.0}, "Au1": {"Vzz_1e21_V_per_m2": -9.76, "asymmetry": 0.45, "Vzz_axis": "at 35° to its shortest bond (to Pd)", "isotope": "197Au", "quadrupole_coupling_size_MHz": 129, "highest_NQR_line_MHz": 66.7}, "Au2": {"Vzz_1e21_V_per_m2": 2.97, "asymmetry": 0.11, "Vzz_axis": "at 46° to its shortest bond (to Pd)", "isotope": "197Au", "quadrupole_coupling_size_MHz": 39.3, "highest_NQR_line_MHz": 19.7}, "Au3": {"Vzz_1e21_V_per_m2": 9.78, "asymmetry": 0.22, "Vzz_axis": "at 51° to its shortest bond (to Al)", "isotope": "197Au", "quadrupole_coupling_size_MHz": 129, "highest_NQR_line_MHz": 65.2}, "Al": {"Vzz_1e21_V_per_m2": -1.2, "asymmetry": 0.17, "isotope": "27Al", "quadrupole_coupling_size_MHz": 4.26, "highest_NQR_line_MHz": 1.27}}}, "structure": {"cell": {"a": 12.287, "b": 4.067, "c": 8.572, "beta": 118.02}, "sites": [["Pd", "2a", 0, 0, 0], ["Pd", "4i", 0.0813, 0, 0.741], ["Pd", "4i", 0.2514, 0, 0.2802], ["Au", "2d", 0, 0.5, 0.5], ["Au", "4i", 0.3326, 0, 0.0028], ["Au", "4i", 0.4083, 0, 0.739], ["Al", "4i", 0.1563, 0, 0.5017]], "relaxed_in": "r²SCAN", "starting_structure": "a calculated one from the Alexandria database"}, "ground_state": {"method": "r²SCAN", "program": "our DFT code", "energy_above_hull_meV_per_atom": 70, "magnetic_order": "none"}, "notes_on_the_results": {"notes": ["At Au2, a coarser mesh of k-points changes the gradient by 11%.", "By Löwdin's projections in our DFT code, Au1's d orbitals hold 9.66 electrons, and dxy + dx²−y² − (dxz + dyz)/2 − dz² is −0.04, with z along the axis of Vzz; Au2's d orbitals hold 9.75 electrons, and dxy + dx²−y² − (dxz + dyz)/2 − dz² is 0.00, with z along the axis of Vzz; Au3's d orbitals hold 9.66 electrons, and dxy + dx²−y² − (dxz + dyz)/2 − dz² is +0.01, with z along the axis of Vzz. These counts move charge from anions to cations, so they compare only between sites with like neighbours, and to about 0.03 electron. A positive imbalance makes Vzz more positive, but uneven p orbitals, which aren't counted, often outweigh it.", "The gradient at Pd1, Pd2 and Pd3 is what is left of large parts that cancel. In our repeats of gradients over 0.3 × 10²¹ V/m² that passed our other checks, our DFT code's and VASP's sizes differed by over a quarter at 3 of 36 sites of Pd.", "The gradient at Au1, Au2 and Au3 is less sure than the known error says. Those of linear gold(I) were 11 to 38% too small, and those of square-planar gold(III) up to 1.9 mm/s off, most of all where the measured one is near zero.", "At Pd1, Pd2, Pd3 and Al, a coarser mesh of k-points may change the gradient by up to a quarter, or by 0.04 × 10²¹ V/m² where it is small."]}, "run_times": {"this_property": ["Our DFT code, r²SCAN single point with electric field gradients (12 atoms, 1,120 k-points): 74 s on 16 vCPUs (Intel Xeon).", "Our DFT code, r²SCAN single point with electric field gradients on a coarser k-mesh as a check (12 atoms, 480 k-points): 59 s on 4 vCPUs (Intel Xeon).", "Our DFT code, r²SCAN single point (12 atoms, 480 k-points): 25 s on 16 vCPUs (AMD EPYC).", "Together these used 30 vCPU-minutes."]}}